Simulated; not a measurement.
{"formula": "CuNbS3", "space_group": "Pnma", "property": "spin–orbit splittings at the band edges", "method": {"name": "r²SCAN with spin–orbit coupling", "program": "dft", "known_error": "In our tests on 11 semiconductors with no atom heavier than tellurium, r²SCAN's split-off energies were typically 5% under the measured ones (in Carrier and Wei, arXiv:cond-mat/0403409), while its gaps are usually too narrow, and its spin splittings have had only one test against measurement (Sakano et al., arXiv:1205.3005)."}, "notes": ["The bands, and so the gap, were made self-consistent with spin–orbit coupling, with no atom moved.", "The crystal has an inversion, which with time reversal keeps every level twofold, so no band's spins are split.", "Coordinates of k are in the reciprocal axes of the conventional cell.", "The remaining notes are on the crystal's structure and ground state.", "r²SCAN puts Cu's and Ag's filled d levels too high, so such a compound's gap is typically 0.6 to 1.1 eV too narrow, and can close."], "structure": {"cell": {"a": 9.542, "b": 3.512, "c": 11.926}, "sites": [["Cu", "4c", 0.2287, 0.25, 0.2132], ["Nb", "4c", 0.3944, 0.25, 0.8657], ["S", "4c", 0.277, 0.25, 0.3988], ["S", "4c", 0.4182, 0.25, 0.0986], ["S", "4c", 0.4157, 0.25, 0.6748]], "relaxed_in": "r²SCAN", "starting_structure": "a calculated one from the Open Quantum Materials Database"}, "values": {"r²SCAN_gap_without_the_coupling_eV": 0.51, "r²SCAN_gap_with_the_coupling_eV": 0.51, "valence_top_at": "near k = (0, 0.06, 0.06)", "conduction_bottom_at": "near k = (0, 0, 0.42)", "valence_spin_splitting_meV": 0, "valence_spin_splitting_coefficient_α_eV_Å": 0, "conduction_spin_splitting_meV": 0, "conduction_spin_splitting_coefficient_α_eV_Å": 0}, "ground_state": {"method": "r²SCAN", "program": "dft", "energy_above_hull_meV_per_atom": 0, "magnetic_order": "none"}, "notes_on_the_results": {"notes": ["Without the coupling, neither edge is a threefold level that lies clear of the other bands, so no split-off energy is given."]}, "run_times": {"this_property": ["r²SCAN+SOC single point with band energies (20 atoms, 48 k-points, with a search for the band edges over many further k-points): 35 s on 16 vCPUs (AMD EPYC)."]}}